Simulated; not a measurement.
{"material": "amorphous SiO₂/largely crystalline HfO₂ with an oxide layer of 75% B and 25% Sn", "family": "dipole layers between amorphous silica and largely crystalline hafnia", "design": {"dopant": "Sn", "codopant": "B", "share": 75}, "added_cations_1e14_per_cm2": {"B": 5.44, "Sn": 1.81}, "method": "Learned potentials made this structure. NEP89 quenched the two films, and PET-MAD relaxed them, and then, with every mass set to 25 u, melted the middle of the stack at 5000 K, held it at 3200 K for 4.5 ps, cooled it to 1400 K in 9 ps and then to 100 K, and relaxed it. r²SCAN at 500 eV (PAW, Γ point, dipole correction) then relaxed it for up to 12 steps, towards 0.12 eV/Å. Atoms tagged 0 stayed where the potentials put them, and those tagged 2 moved as one body. The undoped stacks' and crystalline oxides' values were calculated beforehand in the DFT code, with the same PAW files. A threshold shift is the vacuum step of a blank, which is the same stack with a layer of HfO₂, less this stack's.", "check_against_measurements": "This method missed its check: for six elements, differences between mean shifts were 0.32 V off, where 0.25 was allowed and predicting no change gives 0.44. That supports a large change's direction, and not its size. The other quantities are unchecked. No measured shift was compared for B. No measured shift was compared for Sn.", "limits": "There is no silicon channel, gate metal or fixed charge, and the layer was put at the interface by hand. The potentials have no explicit long-range electrostatics. PET-MAD's energies favour large dipoles more than r²SCAN's do, so it probably exaggerates differences between layers. The slab's free faces can set its gap. The melt's height is fixed by an assumed volume for each oxide, which the added thickness mostly repeats.", "note": "This is one small glass. Its step scatters from glass to glass by 0.6 to 1.2 V, depending on the layer, so only the mean of many is a prediction. A state's shares are as the DFT code divides it among the atoms, and another division would give other shares.", "zero_of_the_shifts": "The blank only adds HfO₂ to HfO₂, which should shift nothing, yet its vacuum step lies 0.26 ± 0.05 V from that of the stack with no layer, for an unknown cause. So the zero of these shifts is unsure by about that much, and those from the blank were mostly more negative than the measured ones. This layer's mean shift is negative from the blank and positive from the stack with no layer, so the calculation doesn't show which way it moves a threshold.", "threshold_shift_of_all_cells_V": {"mean": -0.013, "standard_error": 0.08, "cells": 111, "mean_from_the_stack_with_no_layer": 0.24}, "r2SCAN": {"vacuum_step_hafnia_less_silica_eV": -1.954, "slab_gap_eV": 1.824, "highest_filled_state_shares": {"Si": 0.04, "O": 0.95, "Hf": 0.01, "Sn": 0.0, "B": 0.0}, "lowest_empty_state_shares": {"Si": 0.0, "O": 0.5, "Hf": 0.05, "Sn": 0.42, "B": 0.02}, "threshold_shift_V": 0.445, "largest_force_left_eV_per_angstrom": 0.38, "dopants": {"B": {"effective_coordination_number": 2.96, "oxygen_bond_angstrom": 1.37, "share_of_its_oxygens_on_Si": 0.31, "share_of_its_oxygens_on_Hf": 0.56}, "Sn": {"effective_coordination_number": 4.16, "oxygen_bond_angstrom": 1.986, "share_of_its_oxygens_on_Si": 0.11, "share_of_its_oxygens_on_Hf": 0.78}}, "Si_O_Si_bridges": 45, "oxygens_on_one_Si": 7, "O_O_bonds": 0}, "structure_from_the_learned_potentials": {"cell_angstrom": [10.5, 10.5, 29.0], "elements": "Si O O O O O O Si O Si O O Si O Si Si O O O O O O O Si O Si Si Si O Si O O Si O Si O O O Si Si O O O O O O Si Si O O O O O O Si Si O O O O O Si Si O O O O Si O Si O Si O Hf Hf O Hf Hf Hf O O Hf Hf O O Hf Hf O Hf O O O O O O O Hf O Hf Hf O O O Hf O O O O O O Hf O O Hf O O O Hf O O O Hf O O O Hf O Hf O O O O O O O Hf Hf O Hf Hf O O O O O Sn O O O B O O B B B O O O O O O B Sn B O", "tags": "000101010101000101100110101010011100000101101001111000110010110010111110122221212221221211212122211112212211221111111222222112211121212112212111111111111111111111111", "positions_angstrom": [[4.192, 7.309, 6.312], [10.113, 2.678, 6.988], [5.676, 0.878, 5.19], [3.935, 3.323, 15.612], [7.445, 2.252, 6.695], [4.322, 7.607, 12.272], [2.158, 2.069, 6.466], [5.689, 8.2, 11.716], [2.629, 6.923, 6.084], [0.852, 2.377, 12.288], [1.363, 6.406, 8.412], [2.518, 5.092, 10.546], [7.486, 5.762, 8.646], [6.693, 7.176, 8.533], [5.198, 10.013, 6.009], [8.064, 0.369, 9.786], [8.448, 8.192, 6.445], [7.594, 5.2, 10.14], [6.531, 4.374, 12.393], [10.499, 6.681, 6.045], [5.989, 3.708, 5.322], [3.516, 2.704, 10.66], [0.002, 5.828, 10.528], [3.377, 1.341, 7.262], [1.541, 8.702, 14.081], [1.363, 6.176, 6.785], [9.277, 0.162, 12.796], [5.959, 2.256, 6.072], [6.29, 9.597, 12.339], [1.162, 3.162, 7.148], [6.44, 9.789, 7.03], [0.597, 6.602, 12.908], [1.501, 6.193, 9.986], [8.733, 0.318, 11.253], [8.837, 1.728, 7.293], [5.156, 6.067, 5.952], [8.263, 9.516, 8.848], [6.666, 4.734, 7.692], [5.213, 7.354, 9.15], [10.362, 5.416, 12.089], [4.788, 8.552, 5.406], [4.392, 0.726, 11.981], [4.734, 6.165, 10.132], [4.737, 2.256, 7.172], [6.48, 0.603, 10.116], [1.644, 3.34, 8.704], [6.424, 5.077, 6.098], [5.974, 0.541, 11.663], [8.25, 0.348, 14.038], [2.317, 2.22, 13.001], [10.345, 1.371, 13.008], [8.926, 6.031, 7.963], [8.643, 1.626, 8.9], [3.774, 10.405, 6.678], [3.689, 2.17, 12.176], [7.416, 5.566, 11.71], [4.245, 7.67, 7.91], [7.83, 5.786, 5.598], [5.428, 8.614, 10.151], [1.404, 4.589, 6.462], [2.198, 10.321, 15.669], [0.183, 8.033, 13.555], [8.938, 6.659, 6.452], [8.978, 0.225, 6.68], [9.962, 9.191, 12.685], [2.813, 1.052, 8.759], [6.858, 7.06, 11.898], [2.266, 2.263, 9.728], [1.061, 1.872, 10.746], [3.524, 6.329, 11.358], [0.354, 7.827, 16.589], [8.029, 9.513, 7.238], [5.987, 5.608, 15.11], [9.622, 1.469, 23.383], [4.375, 9.302, 22.282], [0.876, 7.863, 23.807], [6.123, 1.467, 23.384], [4.335, 4.827, 14.399], [9.622, 6.718, 23.382], [2.944, 5.966, 15.406], [2.624, 8.185, 21.99], [7.872, 9.305, 22.286], [2.624, 6.715, 23.379], [4.341, 4.149, 20.218], [0.87, 5.422, 23.749], [0.874, 4.052, 22.281], [9.737, 5.118, 19.487], [7.868, 5.425, 23.756], [2.535, 0.519, 19.611], [0.941, 9.496, 20.169], [7.874, 2.617, 23.81], [9.699, 9.542, 18.285], [6.124, 2.938, 21.994], [5.998, 1.405, 16.657], [7.875, 7.866, 23.81], [4.373, 7.863, 23.808], [7.872, 4.055, 22.284], [9.22, 4.0, 17.881], [7.188, 5.31, 16.597], [6.135, 0.308, 19.679], [7.857, 9.375, 20.154], [2.624, 2.935, 21.989], [4.371, 2.614, 23.808], [4.221, 8.136, 18.746], [7.869, 0.176, 23.758], [9.612, 0.216, 21.799], [8.046, 3.63, 15.906], [4.654, 6.605, 19.849], [0.876, 2.614, 23.807], [2.619, 0.211, 21.797], [2.668, 5.332, 19.601], [0.93, 5.765, 18.23], [4.204, 9.604, 20.217], [4.52, 2.631, 17.38], [7.8, 1.352, 19.476], [3.023, 4.099, 18.013], [3.398, 8.342, 15.518], [0.874, 9.302, 22.282], [9.622, 8.19, 21.994], [6.119, 0.214, 21.798], [0.87, 0.172, 23.751], [4.373, 4.052, 22.281], [2.62, 5.461, 21.797], [7.774, 9.354, 16.541], [2.389, 7.364, 19.363], [6.124, 6.715, 23.383], [6.118, 5.464, 21.796], [6.041, 5.141, 19.638], [5.932, 4.125, 17.826], [2.51, 9.58, 17.975], [4.374, 0.172, 23.754], [9.074, 1.756, 16.945], [6.124, 8.188, 21.995], [4.511, 1.48, 19.262], [9.611, 5.465, 21.797], [7.915, 8.348, 18.25], [9.606, 0.454, 19.664], [9.623, 2.939, 21.994], [2.624, 1.466, 23.381], [0.648, 8.012, 18.571], [4.373, 5.421, 23.752], [9.559, 7.621, 14.64], [9.485, 7.108, 19.295], [0.936, 4.343, 20.243], [5.972, 9.203, 18.421], [1.544, 4.479, 16.583], [7.886, 4.446, 20.189], [8.807, 5.451, 12.488], [8.667, 6.809, 16.644], [6.095, 3.11, 12.531], [4.793, 3.033, 13.049], [6.698, 1.935, 12.248], [8.811, 3.103, 16.92], [9.709, 7.427, 15.969], [3.503, 7.071, 16.015], [0.393, 3.918, 12.426], [0.817, 1.493, 19.561], [4.195, 6.92, 17.15], [2.311, 7.402, 10.748], [2.764, 1.307, 17.462], [6.909, 6.493, 18.35], [2.509, 0.082, 16.96], [7.701, 0.68, 15.936], [2.343, 9.082, 15.078], [3.625, 5.337, 12.671]]}, "structure_after_r2SCAN": {"cell_angstrom": [10.5, 10.5, 29.0], "elements": "Si O O O O O O Si O Si O O Si O Si Si O O O O O O O Si O Si Si Si O Si O O Si O Si O O O Si Si O O O O O O Si Si O O O O O O Si Si O O O O O Si Si O O O O Si O Si O Si O Hf Hf O Hf Hf Hf O O Hf Hf O O Hf Hf O Hf O O O O O O O Hf O Hf Hf O O O Hf O O O O O O Hf O O Hf O O O Hf O O O Hf O O O Hf O Hf O O O O O O O Hf Hf O Hf Hf O O O O O Sn O O O B O O B B B O O O O O O B Sn B O", "tags": "000101010101000101100110101010011100000101101001111000110010110010111110122221212221221211212122211112212211221111111222222112211121212112212111111111111111111111111", "positions_angstrom": [[4.192, 7.309, 6.312], [10.113, 2.678, 6.988], [5.676, 0.878, 5.19], [3.896, 3.515, 15.712], [7.445, 2.252, 6.695], [4.313, 7.616, 12.275], [2.158, 2.069, 6.466], [5.694, 8.182, 11.728], [2.629, 6.923, 6.084], [0.876, 2.359, 12.288], [1.363, 6.406, 8.412], [2.506, 5.109, 10.559], [7.486, 5.762, 8.646], [6.693, 7.176, 8.533], [5.198, 10.013, 6.009], [8.096, 0.356, 9.772], [8.448, 8.192, 6.445], [7.564, 5.179, 10.157], [6.472, 4.368, 12.492], [10.499, 6.681, 6.045], [5.989, 3.708, 5.322], [3.53, 2.695, 10.674], [-0.002, 5.839, 10.568], [3.377, 1.341, 7.262], [1.77, 8.616, 14.086], [1.363, 6.176, 6.785], [9.389, 0.082, 12.734], [5.959, 2.256, 6.072], [6.32, 9.564, 12.361], [1.162, 3.162, 7.148], [6.44, 9.789, 7.03], [0.624, 6.542, 12.978], [1.486, 6.207, 9.988], [8.792, 0.24, 11.228], [8.837, 1.728, 7.293], [5.156, 6.067, 5.952], [8.263, 9.516, 8.848], [6.666, 4.734, 7.692], [5.213, 7.354, 9.15], [10.378, 5.39, 12.115], [4.788, 8.552, 5.406], [4.435, 0.681, 11.961], [4.727, 6.171, 10.135], [4.737, 2.256, 7.172], [6.516, 0.585, 10.124], [1.644, 3.34, 8.704], [6.424, 5.077, 6.098], [6.022, 0.493, 11.656], [8.331, 0.158, 13.966], [2.346, 2.169, 13.009], [10.368, 1.35, 13.006], [8.926, 6.031, 7.963], [8.643, 1.626, 8.9], [3.774, 10.405, 6.678], [3.695, 2.092, 12.153], [7.421, 5.54, 11.722], [4.245, 7.67, 7.91], [7.83, 5.786, 5.598], [5.446, 8.6, 10.169], [1.404, 4.589, 6.462], [2.353, 10.174, 15.792], [0.36, 8.03, 13.564], [8.938, 6.659, 6.452], [8.978, 0.225, 6.68], [10.185, 9.166, 12.642], [2.813, 1.052, 8.759], [6.838, 7.012, 11.959], [2.276, 2.263, 9.716], [1.085, 1.87, 10.752], [3.509, 6.36, 11.318], [0.665, 7.52, 16.627], [8.029, 9.513, 7.238], [6.099, 5.575, 15.191], [9.993, 1.167, 23.515], [4.745, 9.0, 22.414], [1.246, 7.561, 23.938], [6.494, 1.165, 23.515], [4.618, 4.764, 14.16], [9.993, 6.416, 23.514], [3.09, 6.003, 15.162], [2.995, 7.884, 22.121], [8.243, 9.003, 22.417], [2.994, 6.413, 23.511], [4.748, 3.869, 20.37], [1.241, 5.121, 23.88], [1.244, 3.75, 22.412], [10.066, 4.754, 19.552], [8.239, 5.123, 23.887], [2.781, 0.19, 19.778], [1.32, 9.225, 20.261], [8.245, 2.315, 23.941], [10.06, 9.242, 18.38], [6.494, 2.636, 22.126], [6.191, 1.352, 16.338], [8.245, 7.564, 23.941], [4.743, 7.562, 23.94], [8.243, 3.753, 22.415], [9.676, 3.708, 17.921], [7.393, 5.229, 16.609], [6.537, -0.043, 19.83], [8.234, 9.06, 20.247], [2.994, 2.633, 22.12], [4.742, 2.312, 23.939], [4.495, 7.88, 18.861], [8.239, -0.126, 23.89], [9.982, -0.086, 21.93], [8.426, 3.706, 15.929], [4.973, 6.286, 19.834], [1.246, 2.312, 23.939], [2.99, -0.091, 21.929], [3.074, 5.067, 19.85], [1.464, 5.435, 18.108], [4.524, 9.326, 20.301], [4.92, 2.315, 17.488], [8.173, 1.019, 19.52], [3.521, 3.787, 18.278], [3.711, 8.329, 15.455], [1.245, 9.0, 22.413], [9.993, 7.888, 22.126], [6.489, -0.087, 21.929], [1.241, -0.129, 23.882], [4.744, 3.751, 22.412], [2.991, 5.159, 21.928], [8.009, 9.306, 16.706], [2.676, 7.067, 19.533], [6.494, 6.413, 23.514], [6.488, 5.162, 21.928], [6.426, 4.838, 19.732], [6.262, 3.901, 17.862], [2.793, 9.327, 18.05], [4.744, -0.13, 23.885], [9.29, 1.639, 16.762], [6.495, 7.886, 22.126], [5.088, 1.22, 19.202], [9.982, 5.163, 21.928], [8.242, 8.116, 18.275], [9.936, 0.116, 19.817], [9.994, 2.637, 22.126], [2.994, 1.164, 23.512], [1.001, 7.75, 18.6], [4.744, 5.12, 23.884], [9.773, 7.77, 14.734], [9.913, 6.731, 19.262], [1.3, 4.114, 20.33], [6.277, 8.848, 18.548], [2.721, 4.77, 16.769], [8.263, 4.139, 20.276], [8.809, 5.379, 12.503], [8.88, 6.742, 16.642], [6.13, 3.042, 12.53], [4.822, 2.924, 13.077], [6.76, 1.908, 12.236], [9.142, 2.996, 16.875], [9.965, 7.341, 15.999], [3.654, 7.059, 15.893], [0.428, 3.899, 12.453], [1.126, 1.204, 19.685], [4.042, 6.69, 17.152], [2.29, 7.422, 10.756], [3.143, 1.061, 17.577], [7.226, 6.248, 18.438], [2.784, -0.133, 17.066], [7.938, 0.524, 15.859], [2.565, 9.023, 15.074], [3.683, 5.348, 12.638]]}, "run_times": ["melt and quench of 2 cells with the learned potential PET-MAD, 64 runs (165 atoms): 3,891 to 7,274 s each on 4 vCPUs (AMD EPYC).", "r²SCAN relaxation, 127 runs (165 atoms): 132 to 909 s each on 16 vCPUs (AMD EPYC, Intel Xeon).", "HSE06 single point, 4 runs (165 atoms): 714 to 772 s each on 16 vCPUs (Intel Xeon)."]}